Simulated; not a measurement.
{"formula": "Ba3IrIn3", "space_group": "C2/m", "property": "relaxed structure and formation energy", "method": {"name": "r²SCAN", "program": "dft", "known_error": "On alloys and other crystals with few anions or none in our tests, it missed measured formation enthalpies by 0.05 eV per atom and volumes by 1.5% on average. Its competing phases and elements may have used any of our builds. Put on one zero, their energies agreed within 0.13 meV per atom in nine of ten, but about one magnetic run in fifty ended in another state."}, "notes": ["A learned potential took the relaxation's first steps, and DFT finished it. No distortion of lower symmetry was looked for, except any that an order of spins or orbitals brings, so the crystal may be unstable against one.", "The values with spin–orbit coupling rest on a further run, with no atom moved. All the others leave it out.", "The hull is built from a list of measured and predicted phases of these elements, in the same method. Most of those were relaxed by a learned potential and then loosely by DFT, which in a few left the potential's cell as it was.", "In our tests the cohesive energies of 22 transition metals missed by 0.4 eV per atom on average, and a compound carries its elements' errors in proportion.", "The states at the Fermi level are averaged over about 0.1 eV.", "A label such as Ba1 counts that element's sites, in the structure's order.", "The formation energy is relative to bcc Ba, fcc Ir and tetragonal In.", "Our list of phases has no other structure of this formula, so none was compared."], "structure": {"cell": {"a": 13.361, "b": 4.362, "c": 17.381, "beta": 107.43}, "sites": [["Ba", "4i", 0.0214, 0, 0.3946], ["Ba", "4i", 0.1175, 0, 0.9187], ["Ba", "4i", 0.2436, 0, 0.251], ["Ir", "4i", 0.3003, 0, 0.622], ["In", "4i", 0.3076, 0, 0.4606], ["In", "4i", 0.401, 0, 0.9204], ["In", "4i", 0.4682, 0, 0.762]], "relaxed_in": "r²SCAN", "before_relaxation": {"source": "a calculated one from the Alexandria database", "space_group": "C2/m", "cell": {"a": 13.441, "b": 4.349, "c": 17.58, "beta": 107.3}, "sites": [["Ba", "4i", 0.0213, 0, 0.3937], ["Ba", "4i", 0.1193, 0, 0.9183], ["Ba", "4i", 0.2444, 0, 0.2511], ["Ir", "4i", 0.3006, 0, 0.6223], ["In", "4i", 0.3099, 0, 0.4606], ["In", "4i", 0.4008, 0, 0.9209], ["In", "4i", 0.469, 0, 0.7628]]}}, "values": {"formation_energy_eV_per_atom": -0.477, "energy_above_hull_meV_per_atom": 72, "cohesive_energy_eV_per_atom": 3.4, "band_gap_eV": 0.0, "states_at_fermi_level_per_eV_per_atom": 0.61, "unenhanced_sommerfeld_coefficient_mJ_per_K2_per_mol_of_atoms": 1.43, "density_g_per_cm3": 6.52, "volume_Å3_per_atom": 34.52, "magnetic_order": "none", "formation_energy_with_spin_orbit_eV_per_atom": -0.472, "band_gap_with_spin_orbit_eV": 0.0, "states_at_fermi_level_with_spin_orbit_per_eV_per_atom": 0.63, "dimensions_of_bonding": 3, "is_polar": false, "nearest_neighbours_Å": {"Ir–In": 2.77, "In–In": 3.14, "Ba–Ir": 3.28, "Ba–In": 3.48}, "neighbours": {"Ba1": "3 Ir (2 at 3.31 and 1 at 4.22 Å), 7 In at 3.52 to 4.02 Å and 1 Ba at 3.87 Å", "Ba2": "7 In at 3.59 to 3.78 Å and 6 Ba (2 at 4.36, 2 at 4.39 and 2 at 4.49 Å)", "Ba3": "2 Ir at 3.28 Å, 6 In at 3.48 to 3.92 Å and 7 Ba at 4.36 to 4.49 Å", "Ir": "4 In (3 at 2.77 and 1 at 2.84 Å) and 5 Ba (2 at 3.28, 2 at 3.31 and 1 at 4.22 Å)", "In1": "3 Ir (2 at 2.77 and 1 at 2.84 Å), 2 In at 3.20 Å and 6 Ba at 3.48 to 4.02 Å", "In2": "2 In at 3.14 and 3.21 Å (112° apart) and 7 Ba at 3.61 to 3.78 Å", "In3": "1 Ir at 2.77 Å, 1 In at 3.14 Å (Ir–In–In 114°) and 7 Ba at 3.52 to 3.92 Å"}, "lowest_mixture_of_other_formulas": [{"formula": "BaIn", "space_group": "Cmcm", "share_of_atoms": 0.571, "formation_energy_eV_per_atom": -0.579, "structure_is_from": "the Materials Project"}, {"formula": "BaIn2", "space_group": "Imma", "share_of_atoms": 0.214, "formation_energy_eV_per_atom": -0.655, "structure_is_from": "the Materials Project"}, {"formula": "BaIr2", "space_group": "P4_332", "share_of_atoms": 0.214, "formation_energy_eV_per_atom": -0.362, "structure_is_by_analogy": true}], "energy_above_that_mixture_meV_per_atom": 72}, "notes_on_the_results": {"notes": ["No moments survive from a start with parallel spins."]}, "run_times": {"relaxation_and_ground_state": ["The learned potential PET-MAD, first guess at the structure, which DFT may not use (14 atoms): 15 s on 4 vCPUs (AMD EPYC).", "r²SCAN single point, 2 runs (14 atoms): 21 s (80 k-points, light settings) and 43 s (25 k-points, spin-polarised) on 4 vCPUs (AMD EPYC).", "r²SCAN single point, 2 runs (14 atoms): 14 s (80 k-points, spin-polarised, light settings) and 19 s (216 k-points) on 16 vCPUs (AMD EPYC).", "r²SCAN relaxation (14 atoms, 108 k-points, 7 steps): 36 s on 16 vCPUs (AMD EPYC).", "r²SCAN single point with band energies (14 atoms, 108 k-points, bands at 144 k-points): 28 s on 16 vCPUs (AMD EPYC).", "r²SCAN single point with density of states (14 atoms, 54 k-points, 432-point k-mesh for the density of states): 29 s on 16 vCPUs (AMD EPYC).", "r²SCAN+SOC single point with density of states (14 atoms, 54 k-points, 432-point k-mesh for the density of states): 56 s on 16 vCPUs (AMD EPYC).", "Together these used 54 vCPU-minutes."]}}